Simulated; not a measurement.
{"film": "amorphous Ga–Zn oxide (Ga:Zn = 2:1)", "defect": "an oxygen vacancy", "method": "Plane-wave PAW DFT in VASP 6.6.1, with the potentials In_d, Ga_d_GW, Zn, O and H, at 450 eV, in a periodic amorphous cell of about 72 metal atoms, made self-consistent at the one k-point (¼, ¼, ¼). Each run begins with a rough one in PBEsol, which in a charged cell gives a BRMIX warning, as it starts from neutral atoms. Every run is a single point at a structure that r²SCAN relaxed in our DFT code, in a cell that a learned potential had quenched. A defect's structure is a minimum from a search about one site. It needn't be the lowest there, nor its charge the stable one. The cell has one defect for about 100 O, and a uniform background cancels any charge. Its O are matched to the perfect film's by the least movement, which also names any vacant site, and a distance from the defect is from the nearest of that site and its H. r²SCAN and LAK are meta-GGAs, and HSE06 is a screened hybrid. A quadrupole coupling, as NMR sees it, is C_Q = eQV_zz/h, where V_zz is the largest principal value in size of the electric field gradient at the nucleus, with the atoms at rest and no spin. η is that tensor's asymmetry, from 0 to 1, and near 1 the sign of C_Q means little. Q is 2.85783 for ²H, −25.58 for ¹⁷O, 772 for ¹¹⁵In, 107 for ⁷¹Ga and 122 for ⁶⁷Zn, in mb (Pyykkö, Mol. Phys. 116, 1328, 2018), the last good to 8%. The cores are frozen, so their polarisation is left out. The atoms described are any H, any hydroxyl's O, the nearest metal to any H on metal and, where electrons are trapped, the nearby metal or pair of metals whose spheres gain most s electrons in r²SCAN. Beside an H, those must also match the metals that hold the electrons in our DFT code. If that leaves no O or no metal, the most changed one is added, which is that within 4 Å whose 1s level the defect moves most, up or down. In, Ga and Zn count as bonded to O within 2.65, 2.35 and 2.5 Å, and to H within 2.45, 2.2 and 2.25, and H to O within 1.3.", "film's_making": "The film is modelled by 8 cubic, periodic and stoichiometric cells of 168 atoms, with no surface and no hydrogen of their own. A learned potential cooled each from a melt, at 10 K/ps from 1,900 to 700 K, at no pressure. r²SCAN relaxed the cells to zero pressure, though a cube keeps a shear stress of about 1 GPa, and aged them: it put a vacancy (neutral, and +2) or a proton at each O, or a hydride beside each metal atom, relaxed, undid that and relaxed again, and kept any form that was over 0.04 eV lower with no O–O or metal–metal bond. A wider search can still find lower ones. A sputtered or ALD film isn't made so, and its structure may differ.", "known_errors": "Against PySCF's r²SCAN with all electrons in 11 small molecules, the gradients at In, Ga and Zn were on average 10 to 12% too small with the usual potentials, and 2 to 4% with semicore ones, which free the next s and p shells. With either they were about 4% too small at O, and 3% too large at H. In four cells of amorphous InGaZnO₄, semicore potentials raised In's by 10%, Ga's by 9% and Zn's by 4%. No value here is corrected for that. In five defects' cells with the usual potentials, a cutoff of 600 eV or four k-points moved an element's in r²SCAN by under 1% on average. No larger cell was tried, and no second code has repeated a film.", "lab_check": "Against seven measured couplings of Zn, Ga and O in crystalline oxides and hydroxides, r²SCAN's median miss was 20%, which misses our bar of 15%, LAK's 20% and HSE06's 18%. r²SCAN's were 20 to 26% too small at three Ga, 43% at the one Zn, and up to 17% too large at three O. With semicore potentials, which we tried afterwards, its median miss was 18%. We found none at In or H, or in a film.", "series": "Quadrupole couplings: oxygen vacancies in amorphous Ga–Zn oxide (Ga:Zn = 2:1)", "cell": {"name": "cell 5, site 118", "atoms_with_no_defect": "Ga48 Zn24 O96", "side_Å": 12.79, "film's_density_g/cm³": 5.08}, "charge": "0", "metals_about_the_vacant_site_in_the_perfect_film": "Ga2Zn2", "atoms_within_4_Å_of_the_defect_or_described_below,_by_their_numbers_in_this_cell,_xyz_in_Å": "the vacant site: 0.00 0.00 0.00; Ga 33: -0.92 -0.15 1.33; Ga 29: -1.37 -0.49 -1.04; O 108: 1.20 0.98 -1.85; Zn 54: 0.71 2.34 -0.61; Zn 53: 2.19 -0.53 -1.23; O 99: -0.09 0.82 2.64; Zn 71: 0.83 -2.52 0.80; O 118: 1.39 -2.26 -1.07; O 83: -0.91 -2.04 1.82; O 109: -0.75 -0.83 -2.77; O 156: 2.32 1.52 1.26; O 147: 1.92 -1.40 1.97; O 153: -2.34 -2.04 -0.48; O 96: -2.60 0.53 1.68; O 144: -2.92 0.64 -1.64; Ga 1: 0.20 0.64 -3.37; O 106: 0.35 3.24 1.15; Ga 19: 3.14 -0.09 1.54; O 133: -1.08 3.29 -0.95; Ga 3: 1.18 2.28 2.57; O 146: 3.79 -0.38 -0.19; Zn 61: -1.62 2.01 2.98", "about_this_form": ["The perfect film here is a lower form of the cell, to which the search for this defect led."], "nuclei": [{"nucleus": "¹⁷O of atom 96", "is": "the most changed O within 4 Å", "neighbours_(and_how_many_O_each_metal_has)": "Ga at 1.77 Å (4 O), Ga at 1.85 Å (3 O), Zn at 2.20 Å (5 O)", "from_the_defect_Å": 3.14, "in_the_perfect_film": "Ga at 1.80 Å (4 O), Ga at 1.87 Å (4 O), Ga at 2.07 Å (5 O)", "moved_from_there_Å": 0.88, "in_the_perfect_film_in_r²SCAN": {"C_Q_MHz": 5.94, "η": 0.91}, "C_Q_MHz": {"r²SCAN": -5.72, "LAK": -5.41, "HSE06": -5.94}, "η": {"r²SCAN": 0.42, "LAK": 0.36, "HSE06": 0.43}}, {"nucleus": "⁷¹Ga of atom 29", "is": "a metal with a share of the trapped electrons", "neighbours": "O at 1.87, 1.91 and 2.01 Å; nearest metal Ga at 2.43 Å", "from_the_defect_Å": 1.79, "in_the_perfect_film": "O at 1.88, 1.90, 1.93, 1.96 and 2.07 Å; nearest metal Ga at 2.75 Å", "moved_from_there_Å": 0.3, "s_electrons_gained_in_r²SCAN": 0.16, "in_the_perfect_film_in_r²SCAN": {"C_Q_MHz": 10.1, "η": 0.31}, "C_Q_MHz": {"r²SCAN": -28.6, "LAK": -29.9, "HSE06": -30.0}, "η": {"r²SCAN": 0.62, "LAK": 0.6, "HSE06": 0.6}}, {"nucleus": "⁷¹Ga of atom 33", "is": "a metal with a share of the trapped electrons", "neighbours": "O at 1.84, 1.85 and 1.95 Å; nearest metal Ga at 2.43 Å", "from_the_defect_Å": 1.62, "in_the_perfect_film": "O at 1.78, 1.87, 1.88 and 1.90 Å; nearest metal Ga at 2.75 Å", "moved_from_there_Å": 0.37, "s_electrons_gained_in_r²SCAN": 0.07, "in_the_perfect_film_in_r²SCAN": {"C_Q_MHz": -22.0, "η": 0.44}, "C_Q_MHz": {"r²SCAN": -19.1, "LAK": -19.9, "HSE06": -20.2}, "η": {"r²SCAN": 0.56, "LAK": 0.51, "HSE06": 0.55}}], "other_atoms_within_4_Å": {"columns": "the atom (and its neighbours), its distance from the defect in Å, C_Q in MHz in the perfect film in r²SCAN, the same here in r²SCAN, LAK and HSE06, and η here in r²SCAN", "rows": ["O 108 (GaZn2) 2.41 3.78 5.52 5.27 5.60 0.16", "Zn 54 (4 O, was 5 O) 2.52 23.9 26.9 27.4 -27.8 0.99", "Zn 53 (3 O, was 4 O) 2.57 44.4 54.8 55.6 54.9 0.12", "O 99 (Ga2Zn) 2.77 -4.63 -3.86 -3.64 -4.04 0.52", "Zn 71 (4 O) 2.77 24.1 23.3 23.7 23.5 0.50", "O 118 (GaZn2) 2.87 4.99 5.37 5.08 5.50 0.68", "O 83 (Ga3Zn) 2.88 -2.83 -1.86 -1.73 -1.93 0.45", "O 109 (Ga2Zn) 2.99 5.97 5.76 5.38 5.95 0.26", "O 156 (Ga2Zn, was Ga2Zn2) 3.05 -1.75 2.56 2.40 2.68 0.64", "O 147 (Ga2Zn) 3.09 5.23 5.75 5.39 5.92 0.24", "O 153 (Ga3) 3.14 5.80 5.06 4.71 5.26 0.28", "O 144 (Ga3) 3.41 5.94 5.60 5.27 5.77 0.09", "Ga 1 (4 O) 3.43 11.6 10.6 10.5 10.8 0.58", "O 106 (Ga3Zn) 3.46 -1.28 -1.04 -0.93 -1.15 0.83", "Ga 19 (4 O) 3.50 -13.3 14.9 14.9 15.2 0.43", "O 133 (Ga2Zn) 3.59 -2.44 4.18 3.96 4.31 0.12", "Ga 3 (6 O) 3.63 14.5 14.6 14.9 14.9 0.44", "O 146 (GaZn2) 3.81 5.44 5.42 5.12 5.53 0.31", "Zn 61 (5 O, was 4 O) 3.95 25.9 20.0 20.4 20.6 0.98"]}, "run_times": ["r²SCAN ground state, with core levels and field gradients, in VASP, 2 runs (167 to 168 atoms): 752 to 803 s each on 16 vCPUs (AMD EPYC, Intel Xeon).", "LAK ground state, with core levels and field gradients, in VASP (167 atoms): 638 s on 16 vCPUs (AMD EPYC).", "HSE06 ground state, with core levels and field gradients, in VASP (167 atoms): 4,388 s on 16 vCPUs (AMD EPYC)."]}